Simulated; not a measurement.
{"formula": "Mg3As2", "space_group": "Ia-3", "property": "self-trapping of a carrier as a small polaron", "of": {"carrier": "hole"}, "method": {"name": "r²SCAN supercell at one k-point, searched from several distortions in PBEsol, with the carrier's self-interaction avoided by taking its energy from an orbital of the distorted, neutral cell and its forces from a run with a twentieth of it", "program": "VASP 6.6.1, with our DFT code for the permittivities", "known_error": "In 34 cases in oxides and halides, of which only three were free holes, it agreed with measurement on whether a carrier traps itself."}, "notes": ["A starting distortion around a single atom was calculated for As, and for no other element.", "The remaining notes are on the crystal's structure and ground state.", "The gap in r²SCAN is typically 20 to 30% too narrow, by our tests."], "values": {"trapping_energy_eV": 0.0}, "structure": {"cell": {"a": 12.362}, "sites": [["Mg", "48e", 0.105, 0.1357, 0.6295], ["As", "8a", 0, 0, 0], ["As", "24d", 0.2722, 0, 0.25]], "relaxed_in": "r²SCAN", "starting_structure": "a calculated one from the Materials Project"}, "ground_state": {"method": "r²SCAN", "program": "our DFT code", "energy_above_hull_meV_per_atom": 0, "magnetic_order": "none"}, "notes_on_the_results": {"notes": ["The supercell has 80 atoms, and its images lie 12.4 Å apart. In that cell, at one mean-value k-point, away from Γ, VASP relaxed two starting distortions with PBEsol, in which none bound the hole, and then the likeliest of them with r²SCAN. In r²SCAN, at that k-point, the undistorted cell's highest filled orbital is 90% on As and 10% on Mg, counting only what lies within spheres about the atoms.", "No self-trapped hole was found. From the likeliest starting structure it spread too far to count as localised in both functionals, even when the forces that it exerts on the atoms were artificially increased. So the trapping energy is given as 0. A large polaron, wider than the cell, isn't ruled out."]}, "run_times": {"this_property": ["Our DFT code, r²SCAN single point (40 atoms, 3×3×3 k-mesh): 24 s on 4 vCPUs (Intel Xeon).", "Our DFT code, r²SCAN DFPT Γ-point phonons, permittivity and Born charges with their ground state (40 atoms, 3×3×3 k-mesh, further k-points of its own for the field's response): 2.6 min on 16 vCPUs (AMD EPYC).", "pydefect, finite-size charge corrections: 3 s on 4 vCPUs (AMD EPYC)."]}}